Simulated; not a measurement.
{"formula": "CrRhGeO6", "space_group": "P4_2nm", "property": "Bader charges", "method": {"name": "r²SCAN+U (U = 1 eV on Cr), with Bader's analysis of the density", "program": "our DFT code", "known_error": "In our tests on over 100 crystals, our DFT code's and VASP's mean charges of an element differed by 0.01 e in the median, and by about 0.3 e at most, in perchlorates, where our DFT code's match a calculation with all the electrons."}, "notes": ["A Bader charge is not an oxidation state: in a salt it's usually smaller, and in an alloy it also counts how the atoms share the space.", "Our own script averages the atoms' charges, and gives any maximum of the density on a bond between two like atoms of a non-metal or metalloid to those atoms.", "Electrons between the atoms, as in an electride, count as an atom's unless the density has a maximum there.", "The remaining notes are on the crystal's structure and ground state.", "r²SCAN+U can choose the wrong magnetic order, or give one to a crystal that really has none."], "caution": "The crystal's structure or ground state is in some doubt; see the notes after the results.", "structure": {"cell": {"a": 4.442, "c": 8.922}, "sites": [["Cr", "2a", 0, 0, 0], ["Rh", "2a", 0, 0, 0.334], ["Ge", "2a", 0, 0, 0.6676], ["O", "4c", 0.1909, 0.1909, 0.8315], ["O", "4c", 0.1959, 0.1959, 0.5052], ["O", "4c", 0.2003, 0.2003, 0.1627]], "relaxed_in": "r²SCAN+U (U = 1 eV on Cr)", "starting_structure": "a calculated one from the Alexandria database"}, "values": {"mean_charges_e": {"Cr": 2.06, "Rh": 1.76, "Ge": 2.56, "O": -1.06}, "mean_basin_volumes_Å3": {"Cr": 7.0, "Rh": 10.4, "Ge": 6.1, "O": 10.7}}, "ground_state": {"method": "r²SCAN+U", "program": "our DFT code", "energy_above_hull_meV_per_atom": 31, "magnetic_order": "ferrimagnetic"}, "notes_on_the_results": {"notes": ["The remaining notes are on the crystal's structure and ground state.", "The crystal comes out as a metal with its U, which suits insulators: a U favours moments, and an order of charges or orbitals that would open a gap can be missed.", "The ground state leaves out spin–orbit coupling, which is strong on Rh, and can change or remove the moments, and with them the order and any gap."]}, "run_times": {"this_property": ["Our DFT code, r²SCAN+U single point with Bader charges (18 atoms, 486 k-points, spin-polarised): 49 s on 16 vCPUs (AMD EPYC)."]}}